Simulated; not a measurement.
{"formula": "Sr3Pt2Bi3", "space_group": "Cmcm", "property": "Bader charges", "method": {"name": "r²SCAN+rVV10, with Bader's analysis of the density", "program": "our DFT code", "known_error": "In our tests on over 100 crystals, our DFT code's and VASP's mean charges of an element differed by 0.01 e in the median, and by about 0.3 e at most, in perchlorates, where our DFT code's match a calculation with all the electrons."}, "notes": ["Sites are numbered by element in the order of the structure's list, and are given only where an element's atoms differ by 0.05 e or more.", "A Bader charge is not an oxidation state: in a salt it's usually smaller, and in an alloy it also counts how the atoms share the space.", "Our own script averages the atoms' charges, and gives any maximum of the density on a bond between two like atoms of a non-metal or metalloid to those atoms.", "Electrons between the atoms, as in an electride, count as an atom's unless the density has a maximum there.", "The values leave out spin–orbit coupling."], "values": {"mean_charges_e": {"Sr": 1.37, "Pt": -1.28, "Bi": -0.51}, "charges_of_unlike_sites_e": {"Bi1": -1.08, "Bi2": -0.23}, "mean_basin_volumes_Å3": {"Sr": 20.2, "Pt": 30.6, "Bi": 34.5}}, "structure": {"cell": {"a": 4.793, "b": 11.669, "c": 16.133}, "sites": [["Sr", "4c", 0, 0.1336, 0.25], ["Sr", "8f", 0, 0.4144, 0.1103], ["Pt", "8f", 0, 0.3044, 0.6045], ["Bi", "4c", 0, 0.8335, 0.25], ["Bi", "8f", 0, 0.1329, 0.0321]], "relaxed_in": "r²SCAN+rVV10", "starting_structure": "a calculated one from the Alexandria database"}, "ground_state": {"method": "r²SCAN+rVV10", "program": "our DFT code", "energy_above_hull_meV_per_atom": 20, "magnetic_order": "none"}, "run_times": {"this_property": ["Our DFT code, r²SCAN+rVV10 single point with Bader charges (16 atoms, 288 k-points): 26 s on 16 vCPUs (AMD EPYC)."]}}